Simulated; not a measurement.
{"formula": "NiPO4", "space_group": "Cmcm", "property": "band gap", "method": {"name": "HSE06, without phonons or spin–orbit coupling", "program": "dft", "known_error": "In our tests HSE06 and r²SCAN disagreed on which magnets are half-metals, as on Co₂MnSi and Co₂FeSi, and we have no test of one spin's gap against measurement."}, "notes": ["HSE06 exaggerates a metal's splitting of the spins, and can make a half-metal of one that really has no such gap, or no moments.", "The calculation keeps the crystal's symmetry, so it could miss a gap that needs orbitals or charges to order, or atoms to pair.", "The remaining notes are on the crystal's structure and ground state.", "r²SCAN+U can choose the wrong magnetic order, or give one to a crystal that really has none."], "caution": "Some of these results are doubtful; see the notes after them.", "values": {"band_gap_eV": 0.0, "gap_of_one_spin_eV": 7.21, "sizes_of_the_largest_moments_within_atomic_spheres_μB": {"Ni": 1.99, "O": 0.27}}, "structure": {"cell": {"a": 5.174, "b": 7.801, "c": 6.263}, "sites": [["Ni", "4a", 0, 0, 0], ["P", "4c", 0, 0.355, 0.25], ["O", "8f", 0, 0.2469, 0.0447], ["O", "8g", 0.2447, 0.4673, 0.25]], "relaxed_in": "r²SCAN+U (U = 2.4 eV on Ni)", "starting_structure": "a calculated one from the Open Quantum Materials Database"}, "ground_state": {"method": "r²SCAN+U", "program": "dft", "energy_above_hull_meV_per_atom": 127, "band_gap_eV": 0.0, "magnetic_order": "ferromagnetic"}, "notes_on_the_results": {"notes": ["It is a half-metal in HSE06: the majority spin has a gap of 7.21 eV, with the Fermi level about 0.6 eV above the gap's lower edge.", "In r²SCAN+U it isn't a half-metal.", "HSE06's run for the gap ends with other moments than the ground state's: the net moment per formula unit goes from 2.64 to 3.00 μB.", "The remaining notes are on the crystal's structure and ground state.", "The crystal comes out as a metal with its U, which suits insulators: a U favours moments, and an order of charges or orbitals that would open a gap can be missed."]}, "run_times": {"this_property": ["HSE06 single point with band energies, 2 runs (12 atoms, 180 k-points, bands at 6 k-points, spin-polarised): 86 to 91 s each on 16 vCPUs (Intel Xeon).", "PBEsol+U single point, 2 runs (12 atoms, 3×3×3 k-mesh, spin-polarised): 8 s each on 4 vCPUs (Intel Xeon).", "PBEsol+U search for the lowest filling of the orbitals (12 atoms, 3×3×3 k-mesh, spin-polarised, light settings): 19 s on 4 vCPUs (Intel Xeon).", "Together these used 50 vCPU-minutes."]}}